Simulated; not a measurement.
{"formula": "SrCN2", "space_group": "R-3m", "property": "point defect", "of": {"defect": "Nd on Sr's site"}, "method": {"name": "r²SCAN supercell at one k-point, searched from several starting structures in PBEsol, corrected for its size, and set against HSE06's band edges, with the 4f electrons of Nd held in the core, as many as Nd³⁺ has", "program": "VASP 6.6.1, with our DFT code for the band edges and the permittivity, and pydefect 0.10.1 for the correction", "known_error": "This sort of defect wasn't checked systematically, but donors' levels deeper than 0.1 eV were 0.4 eV from measured ones on average, and anion vacancies' 0.6 eV; any level at which the 4f shell of Nd gains or loses an electron is missing, and so is any charge that needs one; formation energies were 0.5 eV off for Schottky and Frenkel pairs, nearly all in halides, and a like calculation of neutral oxygen vacancies was 0.8 eV off."}, "notes": ["Charges from +1 to −1 were calculated, in a supercell of 48 atoms whose images lie 9.7 Å apart. There, at one mean-value k-point, away from Γ, VASP relaxed ten defect structures with PBEsol, and then, with r²SCAN, the best at each charge that the defect held. A relaxation stops, often at its first step in the second functional, once it is predicted to gain under 4 meV more in the first or 8 meV in the second, and that gain is counted. One that runs out of steps may have up to 50 meV left. The size correction (after Kumagai and Oba) uses a static permittivity of 6.2 to 9.5 by axis.", "The 4f electrons of Nd are held in the core, so any band edge, level or trapping that they would bring is left out.", "The remaining notes are on the crystal's structure and ground state.", "The gap in r²SCAN is typically 20 to 30% too narrow, by our tests."], "caution": "Some of these results are doubtful; see the notes after them.", "values": {"host_band_gap_eV": 4.38, "stable_charges": [1, 0], "further_charges_may_be_stable": true, "transition_levels": [{"charges": "+1/0", "above_valence_band_eV": null, "below_conduction_band_eV": null}], "formation_energy_with_fermi_level_at_valence_band_top_eV": {"+1": -2.37, "0": null, "-1": 5.55}, "formation_energy_with_fermi_level_in_mid_gap_eV": -0.18, "growth_for_these_energies": {"favours_the_defect": "most", "chemical_potentials_from_elements_at_0_K_eV": {"Nd": -2.15, "Sr": -1.87}, "in_equilibrium_with": ["elemental C", "N₂ gas at 1000 K and 1 bar", "solid NdN from the Materials Project"]}, "unpaired_electrons_outside_4f_shells": {"+1": 0, "0": 1}}, "structure": {"cell": {"a": 3.973, "c": 15.095}, "sites": [["Sr", "3a", 0, 0, 0], ["C", "3b", 0, 0, 0.5], ["N", "6c", 0, 0, 0.4185]], "relaxed_in": "r²SCAN", "starting_structure": "a measured one from the Crystallography Open Database"}, "ground_state": {"method": "r²SCAN", "program": "our DFT code", "energy_above_hull_meV_per_atom": 0, "magnetic_order": "none"}, "notes_on_the_results": {"notes": ["Aligned by the mean electrostatic potential, HSE06's valence-band top lies 0.50 eV below r²SCAN's, and its conduction-band bottom 0.33 eV above r²SCAN's, whose gap is 3.55 eV with the supercell's settings. Unless it is said below, a deep level stays put while those edges move, so its depth changes by that edge's shift.", "It isn't known whether the defect can turn negative.", "At a charge of +1, it has 6 N at 2.49 Å, where Sr had 6 N at 2.63 Å. At a charge of 0 the defect has the localised electron. 26% of its orbital is on one N, with 22% on one C, 20% on another N and 19% on one Nd nearby. The first N's bond to C, of 1.23 Å, lengthens by 0.06 Å, and its 3 bonds to Sr, of 2.65 Å, change by between −0.06 and +0.01 Å. At one C, the angle between its two bonds closes from 180° to 144°. Of the atoms that hold it, one C and one Nd close from 3.36 to 2.79 Å.", "The following capture's numbers are only for information, and aren't settled, since the energy of one of its two charges isn't. At a charge of 0 the defect can capture a hole from the valence-band top, which frees 3.35 eV. The atoms then move, by 4.7 amu^½ Å in mass-weighted distance, and give 2.10 eV to phonons, so the emission peaks at 1.25 eV. Of that relaxation, 0.38 eV is the correction for the cell's size, mostly for the ions' polarisation beyond it. The motion and its forces are only those within the cell. By the forces that set off that motion, the phonons' mean energy is 88 meV, and so the Huang–Rhys factor is 24. That makes the band 1.01 eV wide at half its height in the cold, and 1.04 eV at 300 K. The two states' parabolas cross 0.19 eV up, which is the classical barrier to capture without light. Any error in HSE06's gap passes into these energies.", "At a charge of 0 the electron is loosely trapped. In our tests such ones came out up to 1.1 eV deeper than in HSE06, so that charge's energy and levels aren't settled.", "These numbers aren't settled, and are only for information. With the Fermi level at the valence-band top, the formation energy came out at 0.98 eV at a charge of 0. A localised carrier's energy is from an orbital of the distorted cell without it, and moves with its band edge from r²SCAN to HSE06. Counted from the valence-band top, the runs put the level (+1/0) at 3.35 eV.", "N₂ is taken as no richer than at 1000 K and 1 bar, and all else is at 0 K. With the Fermi level less than 2.37 eV above the valence-band top its energy is below zero, so it would form until it had pushed the Fermi level back.", "Only the nearest neighbours are listed, so longer bonds may be left out. HSE06 often makes so wide a gap too narrow, by a few tenths of an eV or, in the widest, by over 2 eV, so levels may lie further from one edge or both than is given, and one just inside the true gap may be missed. The edges' error also passes into the formation energies of charged states, and of those with a shallow or localised carrier.", "Another form of this crystal is 1 meV per atom lower, so this one may be unstable to a distortion that this supercell can't hold."]}, "run_times": {"this_property": ["Our DFT code, r²SCAN single point (4 atoms, 196 k-points): 4 s on 4 vCPUs (AMD EPYC).", "Our DFT code, HSE06 single point with band energies (4 atoms, 108 k-points, bands at 2 k-points): 7 s on 16 vCPUs (AMD EPYC).", "Our DFT code, r²SCAN single point with band energies (4 atoms, 320 k-points, bands at 4 k-points): 6 s on 4 vCPUs (AMD EPYC).", "Our DFT code, r²SCAN DFPT Γ-point phonons, permittivity and Born charges with their ground state (4 atoms, 196 k-points, further k-points of its own for the field's response): 16 s on 4 vCPUs (AMD EPYC).", "pydefect, finite-size charge corrections, 14 runs: 2 to 5 s each on 4 vCPUs, summing to 46 s.", "Its runs, timed or not, include those on the perfect crystal, and any on an element, but not those behind its hull of competing phases."]}}